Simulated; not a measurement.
{"formula": "CsH2ICl8", "space_group": "P-1", "property": "band gap", "method": {"name": "HSE06, without phonons or spin–orbit coupling, but for the values that name the coupling", "program": "dft", "known_error": "In our tests on 150 semiconductors to which it gave 1 to 4 eV, HSE06 missed the measured gap by 0.3 eV on average, and was up to about 1 eV too narrow in ionic ones."}, "notes": ["The change that spin–orbit coupling makes to the gap is from HSE06 made self-consistent with it.", "In our tests on 16 gaps under 4 eV, HSE06 with the coupling was 0.2 eV narrower than measured on average, and it can be 1 eV narrower in an ionic crystal.", "Coordinates of k are in the reciprocal axes of the conventional cell."], "caution": "The crystal's structure or ground state is in some doubt; see the notes after the results.", "values": {"band_gap_eV": 3.04, "gap_type": "direct", "valence_top_at": "zone-boundary point k = (0, 0.5, −0.5)", "conduction_bottom_at": "zone-boundary point k = (0, 0.5, −0.5)", "least_direct_gap_eV": 3.04, "band_gap_with_spin_orbit_eV": 2.77, "least_direct_gap_with_spin_orbit_eV": 2.77}, "structure": {"cell": {"a": 6.399, "b": 6.32, "c": 8.951, "alpha": 91.04, "beta": 61, "gamma": 81.38}, "sites": [["Cs", "1a", 0, 0, 0], ["H", "2i", 0.546, 0.6066, 0.2716], ["I", "1b", 0, 0, 0.5], ["Cl", "2i", 0.0085, 0.3133, 0.6668], ["Cl", "2i", 0.3158, 0.1134, 0.2289], ["Cl", "2i", 0.3221, 0.7775, 0.5438], ["Cl", "2i", 0.3273, 0.4507, 0.8928]], "relaxed_in": "r²SCAN+rVV10", "starting_structure": "a calculated one from the Alexandria database"}, "ground_state": {"method": "r²SCAN+rVV10", "program": "dft", "energy_above_hull_meV_per_atom": 8, "band_gap_eV": 2.52, "band_gap_with_spin_orbit_eV": 2.28, "magnetic_order": "none"}, "notes_on_the_results": {"notes": ["The valence bands are as high at a point near k = (0.09, −0.18, 0.56), to within 0.01 eV.", "The remaining notes are on the crystal's structure and ground state.", "The crystal's relaxation moved far from the starting structure.", "The crystal's strongest bonds, judged by their lengths, formed layers before its relaxation, and now form a three-dimensional network."]}, "run_times": {"this_property": ["HSE06 single point with band energies, 2 runs (12 atoms): 12 s (18 k-points, bands at 3 k-points) and 24 s (40 k-points, bands at 5 k-points) on 16 vCPUs (Intel Xeon).", "HSE06+SOC single point with band energies (12 atoms, 18 k-points, bands at 3 k-points): 91 s on 16 vCPUs (Intel Xeon).", "Together these used 34 vCPU-minutes."]}}